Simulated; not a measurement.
{"formula": "AgSn2GeAs4", "space_group": "I-42m", "property": "Mössbauer parameters", "of": {"nucleus": "119Sn"}, "method": {"name": "r²SCAN+rVV10", "program": "dft", "known_error": "In our tests its isomer shifts missed 27 measured ones by 0.12 mm/s on average, and its splittings were typically a quarter off, and too large for tin(II)."}, "notes": ["The parameters are for atoms at rest. Velocities are for the γ ray of 23.87 keV. The splitting has the sign of eQVzz, for the excited level's tabulated quadrupole moment Q of −132 mb (Stone, IAEA, INDC(NDS)-0833, 2021).", "The isomer shift is against CaSnO₃ or SnO₂, from the density at the nucleus by a straight line that is fitted to the measured shifts of 27 sites. How well it ranks similar crystals hasn't been tested.", "Spin–orbit coupling is left out, which can move the gradients at and beside Sn. In our tests it moved some heavy elements' by next to nothing, and Bi's in Bi₂Se₃ by over half."], "structure": {"cell": {"a": 6.105, "c": 11.553}, "sites": [["Ag", "2a", 0, 0, 0], ["Sn", "4d", 0, 0.5, 0.25], ["Ge", "2b", 0, 0, 0.5], ["As", "8i", 0.2416, 0.2416, 0.3861]], "relaxed_in": "r²SCAN+rVV10", "starting_structure": "a calculated one from the Alexandria database"}, "values": {"sites": {"Sn": {"isomer_shift_mm_per_s": 2.26, "quadrupole_splitting_mm_per_s": 0.07, "Vzz_1e21_V_per_m2": -0.84, "asymmetry": 0, "Vzz_axis": "along c"}}}, "ground_state": {"method": "r²SCAN+rVV10", "program": "dft", "energy_above_hull_meV_per_atom": 101, "magnetic_order": "none"}, "notes_on_the_results": {"notes": ["By Löwdin's projections, Sn's valence shell holds 1.44 s and 2.19 p electrons, of which the p orbital along the axis of Vzz holds 0.73 electrons, and the two across it 0.73 each on average. These counts move charge from anions to cations, so they compare only between sites with like neighbours, and to about 0.03 electron. In our tests an imbalance of under 0.2 electron followed the gradient poorly. In a few test crystals an s electron was worth about +3.6 mm/s of shift, and a p electron −0.4."]}, "run_times": {"this_property": ["r²SCAN+rVV10 single point with electric field gradients, 2 runs (8 atoms): 22 s (864 k-points) and 34 s (2,025 k-points) on 16 vCPUs (Intel Xeon).", "r²SCAN+rVV10 single point (8 atoms, 432 k-points): 55 s on 4 vCPUs (Intel Xeon).", "Together these used 19 vCPU-minutes."]}}